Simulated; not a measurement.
{"formula": "Tl2ZrSe3", "space_group": "P2_1/m", "property": "effective masses", "method": {"name": "r²SCAN+rVV10 without spin–orbit coupling or phonons, as the bare bands' conductivity masses, averaged over each edge's carriers at 300 K", "program": "The DFT code and BoltzTraP2 26.3.1", "known_error": "In our tests against HSE06 with spin–orbit coupling, r²SCAN's mean masses were 8% off for the electrons of 12 semiconductors and 13% off for the holes of nine, which were mostly too light."}, "notes": ["A carrier's mass is the harmonic mean over directions.", "The distance to the next band is the least at one k-point, among the states within 0.1 eV of the edge.", "Spin–orbit coupling on its heavy atoms can change the masses markedly.", "Coordinates of k are in the reciprocal axes of the conventional cell.", "The remaining notes are on the crystal's structure and ground state.", "Without spin–orbit coupling, a narrow gap in r²SCAN+rVV10 of a compound of Sb, Te, Hg or Tl can be too wide as well as too narrow."], "values": {"electron_mass_mₑ": 1.0, "electron_masses_by_direction_mₑ": {"along b": 0.42, "at 2° from [10−1]": 2.2, "at 17° from [101]": 20}, "electron_density_of_states_mass_mₑ": 2.4, "effective_density_of_conduction_states_at_300_K_per_cm3": 9.4e+19, "conduction_bottom_at": "near k = (0.25, 0, 0.32)", "distance_to_the_next_conduction_band_eV": 0.16, "hole_mass_mₑ": 0.33, "hole_masses_by_direction_mₑ": {"at 24° from a": 0.15, "along b": 0.68, "at 9° from [101]": 0.97}, "hole_density_of_states_mass_mₑ": 0.46, "effective_density_of_valence_states_at_300_K_per_cm3": 7.8e+18, "valence_top_at": "zone-boundary point k = (0.5, 0, −0.5)", "distance_to_the_next_valence_band_eV": 0.6}, "structure": {"cell": {"a": 8.101, "b": 3.915, "c": 10.643, "beta": 96.83}, "sites": [["Tl", "2e", 0.0659, 0.25, 0.1581], ["Tl", "2e", 0.7487, 0.25, 0.5036], ["Zr", "2e", 0.4085, 0.25, 0.8335], ["Se", "2e", 0.1279, 0.25, 0.6887], ["Se", "2e", 0.4504, 0.25, 0.2912], ["Se", "2e", 0.6946, 0.25, 0.0134]], "relaxed_in": "r²SCAN+rVV10", "starting_structure": "a calculated one from the Materials Cloud three-dimensional crystals database, as copied in the data set Massive Atomic Diversity"}, "ground_state": {"method": "r²SCAN+rVV10", "program": "dft", "energy_above_hull_meV_per_atom": 0, "magnetic_order": "none"}, "run_times": {"this_property": ["r²SCAN+rVV10 single point with band energies, 6 runs (12 atoms, 72 k-points): from 11 s (bands at 50 k-points) to 30 s (bands at 254 k-points) on 16 vCPUs (AMD EPYC), summing to 2.1 min.", "r²SCAN+rVV10 single point with band energies (12 atoms, 72 k-points, bands at 1 k-point): 19 s on 4 vCPUs (AMD EPYC).", "BoltzTraP2, band interpolation and Boltzmann transport (12 atoms, 3 bands, 739 irreducible k-points): 21 s on 4 vCPUs (Intel Xeon).", "Together these used 36 vCPU-minutes."]}}